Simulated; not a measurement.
{"material": "amorphous SiO₂/largely crystalline HfO₂ with an oxide layer of Ta, at 3.6×10¹⁴ cations/cm²", "family": "thinner and thicker dipole layers between amorphous silica and largely crystalline hafnia", "design": {"dopant": "Ta", "codopant": null, "share": 50, "cations": 4}, "added_cations_1e14_per_cm2": {"Ta": 3.63}, "method": "Learned potentials made this structure. NEP89 quenched the two films, and PET-MAD relaxed them, and then, with every mass set to 25 u, melted the middle of the stack at 5000 K, held it at 3200 K for 4.5 ps, cooled it to 1400 K in 9 ps and then to 100 K, and relaxed it. r²SCAN at 500 eV (PAW, Γ point, dipole correction) then relaxed it for up to 12 steps, towards 0.12 eV/Å. Atoms tagged 0 stayed where the potentials put them, and those tagged 2 moved as one body. The undoped stacks' and crystalline oxides' values were calculated beforehand in the DFT code, with the same PAW files. A threshold shift is the vacuum step of a blank, which is the same stack with a layer of HfO₂, less this stack's. The blank's layer has as many cations as this one. What HSE06 adds to the blank is taken from a blank with eight. No cell was tested for whether bonds still join the silica to the hafnia.", "check_against_measurements": "At this dose the method failed its check. With La, Al and Y, mean shifts from the blank were 0.165 V off, where predicting no shift gives 0.166, though the three came out in the measured order. From the stack with no layer, which wasn't the check's zero, they were 0.05 V off. The measured values were interpolated or scaled from other doses, and the other elements and quantities are unchecked at this one. Measured with Ta alone, in other stacks: about +0.1 V from a cap of unknown dose (Sato et al., VLSI Symposium 2008).", "limits": "There is no silicon channel, gate metal or fixed charge, and the layer was put at the interface by hand. The potentials have no explicit long-range electrostatics. PET-MAD's energies favour large dipoles more than r²SCAN's do, so it probably exaggerates differences between layers. The slab's free faces can set its gap. The melt's height is fixed by an assumed volume for each oxide, which the added thickness mostly repeats.", "note": "This is one small glass. Its step scatters from glass to glass by 0.6 to 1.2 V, depending on the layer, so only the mean of many is a prediction. A state's shares are as the DFT code divides it among the atoms, and another division would give other shares.", "zero_of_the_shifts": "The blank only adds HfO₂ to HfO₂, which should shift nothing, yet its vacuum step lies 0.21 ± 0.05 V from that of the stack with no layer, for an unknown cause. So the zero of these shifts is unsure by about that much, and those from the blank were mostly more negative than the measured ones.", "threshold_shift_of_all_cells_V": {"mean": -0.264, "standard_error": 0.068, "cells": 128, "mean_from_the_stack_with_no_layer": -0.051}, "r2SCAN": {"vacuum_step_hafnia_less_silica_eV": -0.942, "slab_gap_eV": 3.974, "highest_filled_state_shares": {"Si": 0.0, "O": 0.94, "Hf": 0.06, "Ta": 0.0}, "lowest_empty_state_shares": {"Si": 0.0, "O": 0.35, "Hf": 0.13, "Ta": 0.52}, "threshold_shift_V": 0.276, "largest_force_left_eV_per_angstrom": 0.079, "dopants": {"Ta": {"effective_coordination_number": 4.58, "oxygen_bond_angstrom": 1.913, "share_of_its_oxygens_on_Si": 0.19, "share_of_its_oxygens_on_Hf": 0.69}}, "Si_O_Si_bridges": 43, "oxygens_on_one_Si": 10, "O_O_bonds": 0}, "structure_from_the_learned_potentials": {"cell_angstrom": [10.5, 10.5, 28.0], "elements": "Si O Si O O O O O O Si O O Si O O O Si O O O Si O O O Si O O O O O Si O Si Si Si Si Si Si O O O O O Si Si O O O Si O O Si O Si Si O O Si O Si O O O O Si O O O O O Si O O O O Hf O O O O Hf O O Hf O Hf Hf O O O O O Hf O Hf O Hf O Hf Hf Hf O Hf O Hf O Hf O Hf O O Hf O O Hf O Hf O O O O O O Hf Hf Hf Hf O O O O Hf O O O O O O O O O Hf O O O O O O Ta Ta O Ta O O O O Ta O", "tags": "11010110011110111000000011111010111100011100100100101001100110111001000112222112122212121111211211121212221122211211221112111221122222221111221211111111111111", "positions_angstrom": [[8.291, 9.287, 15.331], [7.857, 4.78, 14.768], [9.562, 9.841, 6.423], [1.074, 9.315, 12.52], [8.583, 8.67, 5.815], [8.262, 4.402, 11.4], [1.462, 2.902, 9.763], [3.155, 3.699, 7.978], [9.185, 4.072, 5.718], [1.496, 2.877, 11.379], [1.714, 10.202, 10.029], [9.812, 10.466, 10.925], [7.666, 8.186, 9.69], [2.905, 9.26, 7.711], [3.455, 8.266, 9.969], [6.142, 3.36, 10.013], [2.262, 8.957, 9.16], [1.441, 1.63, 7.414], [7.373, 2.01, 5.898], [2.531, 6.176, 7.428], [7.741, 3.559, 6.349], [5.068, 5.57, 7.708], [2.299, 7.861, 5.488], [6.284, 1.317, 8.169], [0.839, 10.424, 11.395], [10.28, 5.539, 10.115], [7.437, 9.717, 10.171], [6.459, 2.891, 12.568], [2.476, 1.857, 17.118], [8.574, 0.166, 7.44], [6.83, 1.564, 13.37], [7.752, 3.458, 8.005], [3.142, 6.94, 10.838], [7.055, 2.452, 9.058], [6.694, 3.955, 11.422], [8.274, 0.385, 10.912], [7.122, 0.737, 6.913], [2.515, 6.272, 5.811], [0.587, 4.054, 7.434], [1.058, 7.85, 8.997], [2.919, 3.128, 12.167], [3.371, 5.647, 9.845], [2.121, 0.061, 5.51], [1.067, 1.28, 5.845], [5.863, 6.766, 11.901], [4.037, 5.784, 5.334], [10.129, 0.573, 5.511], [9.23, 7.819, 10.097], [3.575, 5.255, 8.262], [0.416, 9.106, 6.935], [7.796, 0.646, 12.44], [7.108, 8.424, 6.514], [6.751, 7.126, 13.191], [5.492, 5.781, 6.148], [1.964, 9.177, 6.385], [5.371, 0.842, 13.538], [5.688, 9.037, 18.21], [1.657, 3.068, 8.15], [7.347, 8.009, 8.074], [9.75, 4.981, 11.562], [6.594, 7.31, 10.536], [6.373, 9.893, 6.355], [4.256, 7.112, 12.006], [1.506, 7.001, 11.304], [0.209, 7.094, 10.12], [0.985, 2.749, 5.136], [1.237, 5.369, 5.262], [8.13, 1.742, 10.038], [6.233, 7.219, 5.882], [6.572, 4.59, 5.822], [0.334, 4.105, 5.833], [7.437, 1.978, 14.803], [0.698, 4.782, 18.804], [2.288, 8.18, 21.044], [0.525, 3.247, 22.859], [4.037, 7.067, 21.33], [5.783, 5.66, 20.844], [0.365, 1.838, 19.22], [4.095, 1.525, 19.149], [7.542, 0.44, 22.796], [2.108, 0.801, 18.659], [4.033, 3.251, 22.857], [0.532, 0.438, 22.801], [4.031, 1.816, 21.332], [0.574, 10.103, 18.026], [0.537, 7.064, 21.337], [2.552, 5.442, 18.653], [7.529, 3.25, 22.854], [9.15, 2.539, 17.343], [4.2, 3.177, 15.035], [5.592, 6.371, 17.186], [0.33, 3.847, 11.966], [9.28, 4.4, 22.432], [2.945, 9.437, 17.986], [4.074, 3.029, 17.138], [2.276, 0.403, 20.847], [5.755, 0.411, 18.739], [8.482, 5.128, 17.55], [7.758, 3.413, 16.143], [2.279, 4.399, 22.432], [9.22, 0.47, 18.182], [5.781, 2.931, 21.037], [8.674, 7.308, 17.93], [4.03, 5.691, 22.798], [0.527, 1.813, 21.33], [4.044, 8.499, 22.859], [9.456, 3.833, 18.889], [0.194, 7.446, 18.21], [5.782, 4.401, 22.426], [7.537, 8.5, 22.856], [5.788, 8.183, 21.035], [6.257, 5.055, 18.801], [2.144, 6.427, 14.009], [9.28, 5.66, 20.851], [1.485, 5.188, 15.298], [7.572, 3.882, 19.603], [9.29, 9.652, 22.428], [9.291, 8.181, 21.043], [1.469, 3.308, 14.548], [9.166, 8.626, 14.087], [8.485, 9.178, 18.505], [0.542, 8.496, 22.864], [6.099, 3.573, 17.208], [8.335, 6.562, 14.274], [0.67, 7.757, 13.68], [7.533, 1.816, 21.326], [5.79, 9.649, 22.427], [7.34, 6.78, 19.267], [2.679, 4.511, 16.806], [5.785, 0.407, 20.844], [7.528, 5.692, 22.804], [7.537, 7.066, 21.331], [4.034, 0.44, 22.8], [2.278, 2.928, 21.047], [9.286, 0.406, 20.84], [2.274, 5.655, 20.849], [3.908, 6.999, 19.212], [10.316, 6.254, 15.218], [4.204, 4.282, 18.827], [2.567, 6.957, 17.105], [0.531, 5.688, 22.809], [2.289, 9.649, 22.432], [7.481, 1.244, 19.048], [9.279, 2.934, 21.038], [1.225, 1.384, 11.993], [9.714, 6.236, 12.658], [5.754, 5.176, 11.76], [8.99, 10.403, 16.234], [4.5, 7.794, 17.487], [4.948, 10.399, 15.194], [1.111, 8.737, 15.42], [1.389, 8.54, 17.212], [8.03, 7.768, 16.058], [3.148, 0.597, 14.603], [5.162, 0.957, 16.745], [6.759, 9.751, 15.013], [2.968, 2.377, 13.97], [4.33, 8.705, 15.724]]}, "structure_after_r2SCAN": {"cell_angstrom": [10.5, 10.5, 28.0], "elements": "Si O Si O O O O O O Si O O Si O O O Si O O O Si O O O Si O O O O O Si O Si Si Si Si Si Si O O O O O Si Si O O O Si O O Si O Si Si O O Si O Si O O O O Si O O O O O Si O O O O Hf O O O O Hf O O Hf O Hf Hf O O O O O Hf O Hf O Hf O Hf Hf Hf O Hf O Hf O Hf O Hf O O Hf O O Hf O Hf O O O O O O Hf Hf Hf Hf O O O O Hf O O O O O O O O O Hf O O O O O O Ta Ta O Ta O O O O Ta O", "tags": "11010110011110111000000011111010111100011100100100101001100110111001000112222112122212121111211211121212221122211211221112111221122222221111221211111111111111", "positions_angstrom": [[8.093, 9.03, 15.116], [7.677, 4.516, 14.56], [9.562, 9.841, 6.423], [1.002, 9.217, 12.438], [8.583, 8.67, 5.815], [8.174, 4.314, 11.286], [1.425, 2.847, 9.733], [3.155, 3.699, 7.978], [9.185, 4.072, 5.718], [1.466, 2.825, 11.337], [1.671, 10.18, 9.993], [9.785, 10.493, 10.894], [7.635, 8.137, 9.688], [2.905, 9.26, 7.711], [3.393, 8.228, 9.975], [6.056, 3.325, 9.952], [2.225, 8.929, 9.143], [1.441, 1.63, 7.414], [7.373, 2.01, 5.898], [2.531, 6.176, 7.428], [7.741, 3.559, 6.349], [5.068, 5.57, 7.708], [2.299, 7.861, 5.488], [6.284, 1.317, 8.169], [0.803, 10.374, 11.363], [10.227, 5.47, 10.002], [7.42, 9.673, 10.133], [6.382, 2.749, 12.477], [2.206, 1.43, 16.934], [8.574, 0.166, 7.44], [6.651, 1.387, 13.273], [7.752, 3.458, 8.005], [3.088, 6.892, 10.828], [7.037, 2.449, 9.048], [6.604, 3.866, 11.383], [8.232, 0.346, 10.884], [7.122, 0.737, 6.913], [2.515, 6.272, 5.811], [0.587, 4.054, 7.434], [1.024, 7.815, 8.966], [2.894, 3.086, 12.078], [3.347, 5.613, 9.837], [2.121, 0.061, 5.51], [1.067, 1.28, 5.845], [5.803, 6.683, 11.857], [4.037, 5.784, 5.334], [10.129, 0.573, 5.511], [9.198, 7.765, 10.092], [3.575, 5.255, 8.262], [0.416, 9.106, 6.935], [7.707, 0.516, 12.397], [7.108, 8.424, 6.514], [6.685, 7.013, 13.143], [5.492, 5.781, 6.148], [1.964, 9.177, 6.385], [5.189, 0.663, 13.357], [5.317, 8.616, 18.095], [1.657, 3.068, 8.15], [7.347, 8.009, 8.074], [9.67, 4.874, 11.426], [6.549, 7.247, 10.502], [6.373, 9.893, 6.355], [4.204, 7.052, 11.986], [1.439, 6.916, 11.248], [0.164, 7.027, 10.06], [0.985, 2.749, 5.136], [1.237, 5.369, 5.262], [8.084, 1.724, 10.041], [6.233, 7.219, 5.882], [6.572, 4.59, 5.822], [0.334, 4.105, 5.833], [7.193, 1.734, 14.74], [0.401, 4.427, 18.64], [1.963, 7.758, 20.852], [0.2, 2.825, 22.667], [3.712, 6.645, 21.138], [5.458, 5.238, 20.653], [0.072, 1.438, 19.032], [3.815, 1.075, 18.956], [7.216, 0.018, 22.604], [1.812, 0.386, 18.47], [3.708, 2.829, 22.665], [0.206, 0.016, 22.61], [3.706, 1.394, 21.14], [0.246, 9.716, 17.872], [0.212, 6.642, 21.145], [2.269, 5.022, 18.478], [7.204, 2.828, 22.663], [8.822, 2.234, 17.216], [4.052, 2.834, 14.931], [5.275, 6.012, 16.974], [0.236, 3.743, 11.866], [8.954, 3.978, 22.24], [2.599, 8.979, 17.82], [3.817, 2.606, 17.012], [1.95, -0.018, 20.655], [5.509, -0.002, 18.563], [8.22, 4.837, 17.367], [7.498, 3.21, 16.013], [1.954, 3.977, 22.24], [8.935, 0.185, 17.998], [5.456, 2.509, 20.845], [8.325, 7.042, 17.796], [3.704, 5.269, 22.606], [0.202, 1.391, 21.138], [3.718, 8.077, 22.667], [9.132, 3.54, 18.749], [-0.176, 7.094, 18.119], [5.457, 3.979, 22.234], [7.212, 8.078, 22.665], [5.462, 7.762, 20.843], [5.896, 4.703, 18.631], [2.002, 6.273, 13.859], [8.955, 5.238, 20.659], [1.398, 5.024, 15.169], [7.242, 3.584, 19.427], [8.965, 9.23, 22.236], [8.966, 7.759, 20.852], [1.388, 3.121, 14.388], [9.033, 8.399, 13.913], [8.055, 8.918, 18.281], [0.217, 8.074, 22.672], [5.817, 3.251, 17.054], [8.244, 6.287, 14.16], [0.533, 7.607, 13.513], [7.207, 1.394, 21.134], [5.465, 9.227, 22.235], [6.997, 6.427, 19.086], [2.466, 4.093, 16.674], [5.459, -0.015, 20.653], [7.203, 5.27, 22.612], [7.212, 6.645, 21.139], [3.709, 0.018, 22.608], [1.953, 2.506, 20.855], [8.96, -0.016, 20.648], [1.948, 5.233, 20.657], [3.574, 6.586, 18.994], [10.182, 5.982, 15.091], [3.897, 3.838, 18.719], [2.209, 6.528, 16.835], [0.206, 5.266, 22.617], [1.963, 9.227, 22.24], [7.184, 0.924, 18.906], [8.954, 2.512, 20.847], [1.247, 1.318, 11.989], [9.631, 6.109, 12.523], [5.678, 5.093, 11.729], [8.766, 10.131, 16.054], [4.171, 7.429, 17.253], [4.734, 10.098, 14.978], [0.873, 8.502, 15.295], [1.034, 8.143, 17.072], [7.865, 7.507, 15.865], [2.98, 0.298, 14.388], [4.939, 0.574, 16.58], [6.564, 9.478, 14.777], [2.832, 2.121, 13.797], [4.119, 8.392, 15.533]]}, "run_times": ["melt and quench of 2 cells with the learned potential PET-MAD, 64 runs (158 atoms): 1,997 to 5,531 s each on 4 vCPUs (AMD EPYC, Intel Xeon).", "r²SCAN relaxation, 128 runs (158 atoms): 118 to 1,079 s each on 16 vCPUs (AMD EPYC, Intel Xeon).", "HSE06 single point, 4 runs (158 atoms): 459 to 984 s each on 16 vCPUs (AMD EPYC, Intel Xeon)."]}